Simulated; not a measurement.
{"formula": "La3CuIn3Ge2", "space_group": "P-62m", "property": "electric field gradients and quadrupole couplings", "method": {"name": "r²SCAN", "program": "dft", "known_error": "In our tests on 74 crystals, 83 quadrupole couplings of various elements lay typically 10% from the measured ones, and within 25% four times in five, though small ones can be far off."}, "notes": ["The gradients are for atoms at rest. Vzz is the tensor's principal value of largest size. A coupling is the size of eQVzz/h, for the isotope's tabulated quadrupole moment Q (Stone, IAEA, INDC(NDS)-0833, 2021).", "Spin–orbit coupling is left out, which can move the gradients at and beside In. In our tests it moved some heavy elements' by next to nothing, and Bi's in Bi₂Se₃ by over half."], "caution": "Some of these results are doubtful; see the notes after them.", "structure": {"cell": {"a": 7.625, "c": 4.439}, "sites": [["La", "3f", 0.4028, 0, 0], ["Cu", "1a", 0, 0, 0], ["In", "3g", 0.7646, 0, 0.5], ["Ge", "2d", "1/3", "2/3", 0.5]], "relaxed_in": "r²SCAN", "starting_structure": "a calculated one from the Alexandria database"}, "values": {"sites": {"La": {"Vzz_1e21_V_per_m2": 5.4, "asymmetry": 0.26, "isotope": "139La", "quadrupole_coupling_size_MHz": 26.9, "highest_NQR_line_MHz": 5.73}, "Cu": {"Vzz_1e21_V_per_m2": -1.4, "asymmetry": 0.0, "Vzz_axis": "along c", "isotope": "63Cu", "quadrupole_coupling_size_MHz": 7.46, "highest_NQR_line_MHz": 3.73}, "In": {"Vzz_1e21_V_per_m2": -7.48, "asymmetry": 0.64, "isotope": "115In", "quadrupole_coupling_size_MHz": 140, "highest_NQR_line_MHz": 22.5}, "Ge": {"Vzz_1e21_V_per_m2": -13.3, "asymmetry": 0.0, "isotope": "73Ge", "quadrupole_coupling_size_MHz": 63.0, "highest_NQR_line_MHz": 10.5}}}, "ground_state": {"method": "r²SCAN", "program": "dft", "energy_above_hull_meV_per_atom": 37, "magnetic_order": "none"}, "notes_on_the_results": {"notes": ["By Löwdin's projections, Cu's d orbitals hold 9.71 electrons, and dxy + dx²−y² − (dxz + dyz)/2 − dz² is 0.00, with z along the axis of Vzz. These counts move charge from anions to cations, so they compare only between sites with like neighbours, and to about 0.03 electron. A positive imbalance makes Vzz more positive, but uneven p orbitals, which aren't counted, often outweigh it.", "At La, In and Ge, a coarser mesh of k-points may change the gradient by up to a quarter, or by 0.04 × 10²¹ V/m² where it is small."]}, "run_times": {"this_property": ["r²SCAN single point with electric field gradients (9 atoms, 2,299 k-points): 31 s on 16 vCPUs (AMD EPYC).", "r²SCAN single point with electric field gradients (9 atoms, 1,134 k-points): 85 s on 4 vCPUs (AMD EPYC).", "r²SCAN single point (9 atoms, 539 k-points): 28 s on 4 vCPUs (AMD EPYC).", "Together these used 16 vCPU-minutes."]}}